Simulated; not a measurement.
{"formula": "BaNi2Sn2", "space_group": "C2/m", "property": "plasma frequency and Fermi velocity", "method": {"name": "r²SCAN", "program": "The DFT code and BoltzTraP2 26.3.1", "known_error": "In our tests on 28 metals, its plasma frequencies missed the measured ones by 13% in the median and were mostly too high, most of all in the magnets Fe and FeSn, at 1.7 and 2.6 times the measured."}, "notes": ["BoltzTraP2 interpolated the bands from 534 irreducible k-points. The sums over the Fermi surface are at 300 K, without spin–orbit coupling. The plasma frequency is Drude's, unscreened. All electrons are taken to have one mean free path λ, which isn't calculated. Correlations that make electrons heavier are left out."], "structure": {"cell": {"a": 6.332, "b": 6.634, "c": 6.158, "beta": 115.34}, "sites": [["Ba", "2a", 0, 0, 0], ["Ni", "4h", 0, 0.1959, 0.5], ["Sn", "4i", 0.3756, 0, 0.6773]], "relaxed_in": "r²SCAN", "starting_structure": "a calculated one from the Alexandria database"}, "values": {"plasma_frequency_eV": 3.59, "rms_fermi_velocity_1e5_m_per_s": 5.06, "resistivity_times_mean_free_path_1e-16_ohm_m2": 20.9, "lowest_plasma_frequency_eV": 3.46, "highest_plasma_frequency_eV": 3.76, "resistivity_times_mean_free_path_along_best_axis_1e-16_ohm_m2": 20.0, "resistivity_times_mean_free_path_along_worst_axis_1e-16_ohm_m2": 22.1}, "ground_state": {"method": "r²SCAN", "program": "dft", "energy_above_hull_meV_per_atom": 37, "magnetic_order": "none"}, "notes_on_the_results": {"notes": ["The plasma frequency is 3.76 eV at 8° from [101], 3.53 at 7° from [10−1] and 3.46 along b, with a root mean square of 3.59. On their own k-mesh, these sums have 0.45 states per eV and atom at the Fermi level.", "The resistivity times λ is 20.0 × 10⁻¹⁶ Ω m² along b, 20.8 at 9° from a and 22.1 at 9° from the normal to the ab plane, with a harmonic mean of 20.9."]}, "run_times": {"this_property": ["r²SCAN single point with band energies (5 atoms, 384 k-points, bands at 171 k-points): 22 s on 4 vCPUs (AMD EPYC).", "r²SCAN single point with band energies, 2 runs (5 atoms, 384 k-points): 11 s (bands at 534 k-points) and 11 s (bands at 320 k-points) on 16 vCPUs (AMD EPYC).", "BoltzTraP2, band interpolation and Boltzmann transport, 2 runs (5 atoms, 4 bands): 4 s (171 irreducible k-points) and 5 s (534 irreducible k-points) on 4 vCPUs (AMD EPYC).", "Together these used 7.9 vCPU-minutes."]}}